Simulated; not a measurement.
{"formula": "C28H24N6NiO4S4", "space_group": "P-1", "property": "refractive index and optical absorption", "method": {"name": "r²SCAN+rVV10 by independent particles, moved to HSE06's gap, without excitons, local fields, phonons or spin–orbit coupling", "program": "dft", "known_error": "In our tests on three crystals of molecules or rare-gas atoms the refractive index was 6 to 9% too high, partly because their relaxed cells are denser than the measured ones."}, "notes": ["The onsets rest on HSE06's gap, which is too narrow in such crystals, and leave out excitons, which lower a real edge and so take back much of that error, or reverse it. In our two tests, that gap lay 0.3 and 0.4 eV above the measured edge of absorption.", "Coordinates of k are in the reciprocal axes of the conventional cell."], "caution": "Some of these results are doubtful; see the notes after them.", "values": {"refractive_index_at_long_wavelengths": 1.97, "electronic_permittivity": 3.87, "refractive_index_at_589_nm": 2.07, "refractive_index_at_589_nm_by_polarisation": {"at 46° from a": 1.42, "at 18° from b": 2.28, "at 30° from c": 2.38}, "birefringence_at_long_wavelengths": 0.6, "birefringence_at_589_nm": 0.962, "abbe_number": null, "onset_of_direct_absorption_at_1_per_μm_eV": 1.81, "onset_above_band_gap_eV": 0.08, "onset_of_direct_absorption_at_10_per_μm_eV": 2.43, "direct_absorption_at_589_nm_per_μm": 0.08, "efficiency_of_an_ideal_solar_cell_0.5_μm_thick_by_direct_absorption_percent": 14.7}, "structure": {"cell": {"a": 8.477, "b": 9.085, "c": 9.691, "alpha": 81.33, "beta": 76.86, "gamma": 84.75}, "sites": [["N", "2i", 0.0267, 0.5415, 0.6739], ["N", "2i", 0.2758, 0.0872, 0.6482], ["N", "2i", 0.3189, 0.4389, 0.9712], ["H", "2i", 0.0464, 0.0693, 0.6062], ["H", "2i", 0.1159, 0.2535, 0.5778], ["H", "2i", 0.2091, 0.6933, 0.2504], ["H", "2i", 0.1259, 0.5772, 0.3698], ["H", "2i", 0.1978, 0.1267, 0.4531], ["H", "2i", 0.2068, 0.7763, 0.4393], ["H", "2i", 0.2395, 0.29, 0.7229], ["H", "2i", 0.3624, 0.2597, 0.1875], ["H", "2i", 0.3825, 0.6174, 0.5159], ["H", "2i", 0.4025, 1.0148, 0.1237], ["H", "2i", 0.4176, 0.4475, 0.3293], ["H", "2i", 0.4447, 0.2369, 0.871], ["Ni", "1a", 0, 0, 0], ["C", "2i", 0.0341, 0.6189, 0.757], ["C", "2i", 0.0455, 0.7173, 0.8528], ["C", "2i", 0.1498, 0.6865, 0.9448], ["C", "2i", 0.15, 0.1374, 0.565], ["C", "2i", 0.2428, 0.5509, 0.9575], ["C", "2i", 0.3089, 0.1839, 0.7272], ["C", "2i", 0.323, 0.8366, 0.5682], ["C", "2i", 0.3544, 0.9462, 0.6479], ["C", "2i", 0.4091, 0.6988, 0.5771], ["C", "2i", 0.4252, 0.1525, 0.81], ["C", "2i", 0.4469, 0.2339, 0.2577], ["C", "2i", 0.4785, 0.3372, 0.336], ["C", "2i", 0.4725, 0.9084, 0.7341], ["C", "2i", 0.4937, 0.9847, 0.187], ["O", "2i", 0.2138, 0.6451, 0.3468], ["O", "2i", 0.2113, 0.8652, 0.4887], ["S", "2i", 0.0715, 0.1165, 0.1521], ["S", "2i", 0.1694, 0.8205, 0.0486]], "relaxed_in": "r²SCAN+rVV10", "starting_structure": "a measured one from the Crystallography Open Database"}, "ground_state": {"method": "r²SCAN+rVV10", "program": "dft", "energy_above_hull_meV_per_atom": 255, "magnetic_order": "none"}, "notes_on_the_results": {"notes": ["Every transition is moved up by 0.85 eV, which makes the least direct gap 1.81 eV, as in HSE06. The band gap in HSE06 is 1.74 eV, and without phonons nothing is absorbed between the two.", "The transition across r²SCAN+rVV10's least direct gap, at the zone-boundary point k = (0, 0.5, 0.5), is forbidden or nearly so: its Kane energy 2|p|²/m is under 0.01 eV. The first transition at that point whose mean Kane energy is 1 eV or more lies 2.07 eV higher.", "Some polarisation reaches 1 per μm at 1.81 eV, but from 2.09 to 2.37 eV none does, and only at 3.29 eV do they all. The first polarisation lies at 41° from a and the last at 47° from b, 46° apart. In between, the strongest absorption falls back to 0.03 per μm, at 2.28 eV.", "Up to 9 eV, the mean ε₂, smoothed by 0.1 eV, has 9 peaks, of which the lowest in energy and the most prominent are 1.5 at 2.5 eV, 3.1 at 3.5 eV, 6.6 at 4.6 eV and 2.7 at 5.9 eV.", "Light of 589 nm lies above the direct gap, so the index there is the real part of a complex one, which we haven't tested and which can change fast with the wavelength. The mean index doesn't rise from 656 nm to 486, where it is 2.05 and 1.54, so it has no Abbe number.", "Sunlight (AM1.5G) offers 21.5 mA/cm² above the band gap of 1.74 eV, of which a film 500 nm thick on a mirror, with no reflection at its front, absorbs 11.3 by direct transitions. With only the radiative loss of a perfect absorber with that gap, a film's efficiency would be 14.7%.", "A weaker band lies below the main absorption, and the onset at 1 per μm may be either's.", "If this gap lies between the filled and the empty d levels of Ni, HSE06 may overstate it, since in pyrite it sets such levels over 1 eV farther apart than GW does (Zhang and Jiang, 2021, Front. Chem. 9, 747972). The onsets would then be too high, and the index too low.", "The remaining notes are on the crystal's structure and ground state.", "Its volume ends 6% smaller than in the measured structure from which it began. The calculation leaves out thermal and zero-point expansion.", "In our tests on crystals of molecules, so narrow a gap in r²SCAN+rVV10 was typically 40 to 50% narrower than HSE06's."]}, "run_times": {"this_property": ["HSE06 single point with band energies (67 atoms, 12 k-points, bands at 6 k-points): 46 s on 32 vCPUs (AMD EPYC).", "r²SCAN+rVV10 single point with independent-particle optics (67 atoms, 60 k-points, 290 bands, k·p interpolation between the k-points): 3.4 min on 16 vCPUs (Intel Xeon).", "r²SCAN+rVV10 single point with independent-particle optics (67 atoms, 60 k-points, 1 k-point for the optics, 86 empty bands): 1.8 min on 16 vCPUs (Intel Xeon).", "Together these used 1.8 vCPU-hours."]}}